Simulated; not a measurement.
{"film": "amorphous In–Ga–Zn oxide (In:Ga:Zn = 1:3:2)", "defect": "one added H", "series": "Added H atoms in amorphous In–Ga–Zn oxide (In:Ga:Zn = 1:3:2), from site to site", "method": "Plane-wave PAW DFT in our DFT code, at the one k-point (¼, ¼, ¼) and at the film's own fixed lattice. r²SCAN found the structures, with the middle of a smooth cutoff at 330 eV in the searches and then at 540 eV. HSE06, DD-PBE0 and HISS are single points at those structures, at 510 eV. DD-PBE0 has 1/ε∞ = 0.294 of exact exchange, by the film's calculated ε∞, and HISS is a double range-separated hybrid. An even number of electrons was relaxed without spin, and then tested for a lower magnetic state in r²SCAN, but in the hybrids only at saddles with a narrow gap. \"HSE06, relaxed\" is no single point, but has each structure converged again in HSE06. At each charge DFT relaxed starting structures about the site, and for a full shell that stayed there a learned potential proposed more. The lowest form at the site was taken, which needn't be the lowest in the cell. Where hops were searched, it then settled, step by step, into any lower minimum that it reaches with its electrons kept, either over less than 0.2 eV or, if that minimum is no hop away, by a way no higher than its lowest hop. Values are for the settled form unless they say otherwise. H was searched throughout one sphere, of radius 3.5 Å about an O, so its forms lie at different places. At +1 it's a hydroxyl. At −1 it was searched as H⁻ on metal, and separately as a hydroxyl beside two electrons that metals trap within 4.2 Å of the H, and a level takes the lower of those in each method unless it says otherwise. That second search mostly began by drawing two metals together as the O between them made way. It had no learned potential, hops or settling, so how fast its form arises is unknown, and charge 0 wasn't started from it. A formation energy has the Fermi level at the conduction edge, counts O from ½O₂ and H from ½H₂ at rest, and has Kumagai and Oba's correction for a charge's images. A level (q/q′) is the Fermi level at which those charges tie. Levels are counted from the same method's conduction edge in the perfect cell, with its atoms at rest, so a negative one is in the gap and a positive one in the band. That edge is at Γ, from a 2×2×2 mesh. Electrons that spread over more than a quarter of the atoms are the band's, and give no value. Atoms' shares and charges, lengths and harmonic wavenumbers are r²SCAN's. A free energy adds the ideal gas and three modes for each atom that comes or goes, and no other change in the film's vibrations or edges. To see whether the glass itself had relaxed, each full shell's form was undone, with any missing O put back in the best of up to 25 holes. A form one hop away wasn't, and may include such a gain. It's the end of one of the lowest few hops, and others may end lower. In, Ga and Zn count as bonded to O within 2.65, 2.35 and 2.5 Å, and to H within 2.45, 2.2 and 2.25. A bond to O is broken or made if it passes that by 0.15 Å on both sides. Coordinates are in Å from the O, the vacant site, the H or the middle of two H.", "film's_making": "The film is modelled by 8 cubic, periodic and stoichiometric cells of 168 atoms, with no surface and no hydrogen of their own. A learned potential cooled each from a melt, at 10 K/ps from 1,900 to 700 K, at no pressure. r²SCAN relaxed the cells to zero pressure, though a cube keeps a shear stress of about 1 GPa, and aged them: it put a vacancy (neutral, and +2) or a proton at each O, or a hydride beside each metal atom, relaxed, undid that and relaxed again, and kept any form that was over 0.04 eV lower with no O–O or metal–metal bond. A wider search can still find lower ones. A sputtered or ALD film isn't made so, and its structure may differ.", "known_errors": "At 34 sites r²SCAN's search was repeated with twice the effort and another seed. Of their 60 forms, 49 kept their energy within 0.05 eV. Seven came out lower, by up to 0.4 eV (about 30% of r²SCAN's gap), and four higher, by up to 0.75. Forms in five compositions were relaxed again in cells eight times as large, in r²SCAN at the lower cutoff and with no new search. Some bare vacancies then gave their electrons to the band, and fell by 0.4 to 1.5 eV (30% of r²SCAN's gap or more), so the small cell can hold forms that a film wouldn't. They were all three neutral ones whose filled level lay within 0.3 eV of the conduction edge, three of 13 from there to 0.7, and seven of nine at +1 within 0.6, but none of 13 deeper forms. With electrons kept at the defect, 39 levels moved by 0.05 eV (root mean square; 4% of that gap), and 81 formation energies by 0.06, but 20 others, in which more than five atoms move over 0.5 Å, by 0.18 (15%). At the same structures, 16 r²SCAN levels differed in VASP by 0.04 eV, and 40 formation energies by 0.07 (root mean squares; 3 and 5% of the gap). From each method's conduction edge, 29 levels lay on average 0.57 eV higher in r²SCAN than in the RPA with G₀W₀'s edge, and 0.40 higher in HSE06 (19 and 14% of G₀W₀'s gap). DD-PBE0's and HISS's differed from the RPA's by 2 and 5% of it (root mean squares), though their gaps are 17% wider. Those tests were made before the hydroxyl was searched at −1. With about twice the starts its energy stayed within 0.05 eV at 17 of 24 sites, fell at six, by up to 0.3 eV (about 25% of r²SCAN's gap), and rose at one, by 0.4. A site then also starts from the whole cell's other minima, which lowered about one in eight, by a median of 0.3 eV and up to 1.2. Others may be missed by as much. In cells eight times as large, 20 forms with two electrons trapped beside one H were relaxed again too. Five of the nine whose filled level lay over r²SCAN's conduction edge or within 0.3 eV of it gave them to the band, but none of 11 deeper ones. With their electrons kept, their levels moved by 0.05 eV (root mean square; 3% of r²SCAN's gap). With the hydroxyl, 13 r²SCAN levels differed in VASP by 0.02 eV (2% of the gap), and 11 lay on average 0.57 eV over the RPA's, HSE06's 0.36 over, DD-PBE0's 0.04 under and HISS's 0.06 over (19, 12, 1 and 2% of G₀W₀'s gap). The correction for images puts its whole charge at the H, which by a model of two point charges lowers its level by about 0.02 eV.", "lab_check": "We found no measured thermodynamic level or formation energy of this defect in an amorphous film, so those and their trends with composition are unchecked. r²SCAN and HSE06 make H a shallow donor in crystalline ZnO, In₂O₃ and β-Ga₂O₃, as H or muonium is observed to be, while DD-PBE0 and HISS put its (+1/−1) level 0.3 eV under β-Ga₂O₃'s conduction edge. In dense amorphous InGaZnO₄ each method makes the lowest H⁺ stabler than the lowest H⁻ up to the conduction edge, in all eight cells, and in HSE06 no neutral atom was stable at any of 58 sites, as measured carriers and muons imply. A hydroxyl beside two trapped electrons, which was searched after that check, is stabler than the cell's lowest H⁺ at the edge in one of them in DD-PBE0 and HISS, and in none in r²SCAN or HSE06. With no bar set, H⁻'s filled level there (at the 50 or so sites where it stood out from the valence band) was on average 27% shallower in HSE06 than a measured state that grows with H but may be OH's, and 3 to 6% deeper in HISS and DD-PBE0. Five of hydrogen's harmonic wavenumbers in crystalline ZnO and In₂O₃ were 5.3% from measured ones in r²SCAN (root mean square, with the stretches' anharmonicity taken out), which just misses our bar of 5%. HSE06's gap of amorphous InGaZnO₄ is 21% under measured ones, and DD-PBE0's and HISS's are 8 to 9% over.", "cell": {"atoms": "In12 Ga36 Zn24 O96", "side_Å": 12.89, "film's_density_g/cm³": 5.48}, "site": "cell 5, site 78, an O that was chosen at random, apart from its cell's others", "cell's_gap_eV": {"r²SCAN": 1.63, "HSE06": 2.81, "DD-PBE0": 3.96, "HISS": 3.77, "HSE06, relaxed": 2.85}, "calculated_static_permittivity_in_the_correction": 11.3, "charges": [{"charge": "+1", "starting_structures": "59, of which 14 went to another place or bonding", "hydrogen_is": "a hydroxyl", "hydrogen": [{"nearest_O_Å": 0.974, "next_O_Å": 2.35, "between_those_O_Å": 3.32, "nearest_O's_metals": "Ga at 1.95 Å (5 O), Ga at 1.99 Å (5 O)", "Bader_charge_e": 0.61}], "from_the_chosen_site_Å": 3.3, "film's_change": {"furthest_move": "O by 0.89 Å", "move_over_0.5_Å": "2 O", "bonds_broken": "1 In–O and 1 Ga–O"}, "atoms_within_3.5_Å_xyz": "H 0.00 0.00 0.00; O 0.13 0.96 -0.11; O -0.49 -2.27 0.39; Ga 1.74 1.44 -1.10; Ga -0.66 2.04 1.36; O 2.83 0.28 0.31; O 0.70 1.12 2.62; O 1.94 -2.35 -0.98; O -2.05 -1.08 -2.23; Ga 1.16 -3.04 0.72; O -3.39 -0.15 0.35; Zn -1.26 -2.27 2.21; O -1.69 3.01 0.13; Ga 3.19 -1.01 -0.92", "H's_wavenumbers_cm⁻¹": [3604, 1062, 488], "formation_energy_eV": {"r²SCAN": -0.51, "HSE06": -0.25, "DD-PBE0": 0.25, "HISS": 0.2, "HSE06, relaxed": -0.22}, "of_which_the_images'_correction_in_r²SCAN_eV": 0.12, "to_add_for_a_free_energy_eV": {"for its H, against 0.05 bar of H₂": {"100 °C": 0.43}}}, {"charge": "0", "searched_without": "any start from the hydroxyl beside trapped electrons, which with one electron may be a form too, and the lowest", "starting_structures": "2, of which 2 gave electrons to the conduction band", "no_form": "r²SCAN found none here, and the hybrids weren't tried."}, {"charge": "−1", "searched_as": "H⁻ on metal", "starting_structures": "45, of which 7 went to another place or bonding and 5 gave electrons to the conduction band", "hydrogen_is": "H on metal", "hydrogen": [{"nearest_O_Å": 2.334, "its_metals": "Ga at 1.55 Å (4 O)", "Bader_charge_e": -0.37}], "from_the_chosen_site_Å": 3.11, "film's_change": {"furthest_move": "O by 0.46 Å"}, "atoms_within_3.5_Å_xyz": "H 0.00 0.00 0.00; Ga 1.25 -0.14 -0.90; O -0.95 -1.98 0.79; O 0.04 0.79 -2.30; O 2.45 0.19 0.72; Zn -1.02 2.10 -1.19; O 0.55 2.54 1.26; O -2.01 2.07 0.49; O -0.80 0.29 2.82; Ga -1.00 1.94 2.06; Ga -1.80 -1.08 2.18; Ga -2.02 -2.20 -0.66; O 2.03 -1.69 -1.54; Ga 2.27 1.90 1.39; Zn -1.77 0.12 -2.84; O 2.55 0.73 -2.05; O -2.94 -0.86 -1.58", "H's_wavenumbers_cm⁻¹": [1942, 825, 573], "highest_filled_Kohn–Sham_level_with_over_8%_on_H,_where_near_or_over_the_valence_edge_eV": {"r²SCAN": -1.37, "HSE06": -2.34, "DD-PBE0": -3.44, "HISS": -3.19, "HSE06, relaxed": -2.34}, "formation_energy_eV": {"r²SCAN": 0.89, "HSE06": 0.72, "DD-PBE0": 0.23, "HISS": 0.36, "HSE06, relaxed": 0.69}, "of_which_the_images'_correction_in_r²SCAN_eV": 0.13, "to_add_for_a_free_energy_eV": {"for its H, against 0.05 bar of H₂": {"100 °C": 0.32, "250 °C": 0.44}}}, {"charge": "−1", "searched_as": "a hydroxyl beside two trapped electrons", "starting_structures": "92, of which 21 gave electrons to the conduction band, 22 went to another place or bonding and 4 trapped their charge elsewhere in the film", "hydrogen_is": "a hydroxyl", "hydrogen": [{"nearest_O_Å": 0.97, "next_O_Å": 2.24, "between_those_O_Å": 3.03, "nearest_O's_metals": "Zn at 2.00 Å (4 O), Ga at 2.14 Å (5 O), In at 2.46 Å (6 O)", "Bader_charge_e": 0.59}], "trapped_electrons": {"of_the_highest_filled_level": "In with 4 O has 29% (and gains 0.85 e), Ga with 5 O has 10% (and gains 0.20 e)", "closest_of_those_metals": "In–Ga at 2.81 Å, against 3.47 in the perfect film"}, "from_the_chosen_site_Å": 2.73, "film's_change": {"furthest_move": "O by 1.83 Å", "move_over_0.5_Å": "3 O", "bonds_broken": "2 In–O and 1 Zn–O", "bonds_made": "1 In–O, 1 Ga–O and 1 Zn–O"}, "atoms_within_3.5_Å_xyz": "H 0.00 0.00 0.00; O 0.26 -0.57 0.74; O 0.22 2.13 -0.63; Zn -1.08 -1.51 1.90; Ga 1.13 -2.47 0.26; Ga -0.55 2.68 0.98; In 2.28 0.32 1.81; O 0.72 1.74 2.30; O 2.85 0.84 -0.21; O 1.96 -1.77 -1.46; Ga 1.86 2.04 -1.53; In -1.11 -2.61 -1.44; O -1.82 -0.74 -2.57; O -3.23 0.32 -0.08; O 2.58 -1.67 1.23", "H's_wavenumbers_cm⁻¹": [3662, 817, 697], "trapped_electrons'_Kohn–Sham_level_eV": {"r²SCAN": -0.47, "HSE06": -1.07, "DD-PBE0": -2.04, "HISS": -1.54, "HSE06, relaxed": -1.14}, "formation_energy_eV": {"r²SCAN": 0.71, "HSE06": 0.51, "DD-PBE0": 0.1, "HISS": 0.41, "HSE06, relaxed": 0.48}, "of_which_the_images'_correction_in_r²SCAN_eV": 0.1, "to_add_for_a_free_energy_eV": {"for its H, against 0.05 bar of H₂": {"100 °C": 0.44}}, "relaxed_at_+1,_in_r²SCAN_at_the_lower_cutoff": {"over_the_form_given_at_+1_eV": 0.2, "film's_furthest_atom_from_its_first_place_Å": 0.96}}], "level_(+1/−1)_from_the_conduction_edge_eV": {"r²SCAN": 0.61, "HSE06": 0.38, "DD-PBE0": -0.07, "HISS": 0.08, "HSE06, relaxed": 0.35}, "that_level_with_each_form_at_−1_eV": {"searched as H⁻ on metal": {"r²SCAN": 0.7, "HSE06": 0.49, "DD-PBE0": -0.01, "HISS": 0.08, "HSE06, relaxed": 0.46}, "searched as a hydroxyl beside two trapped electrons": {"r²SCAN": 0.61, "HSE06": 0.38, "DD-PBE0": -0.07, "HISS": 0.11, "HSE06, relaxed": 0.35}}, "stable_charge_at_the_conduction_edge,_before_any_hop": {"r²SCAN": "+1", "HSE06": "+1", "DD-PBE0": "−1", "HISS": "+1", "HSE06, relaxed": "+1"}, "those_methods_agree_on_it": false, "note_on_the_runs": "A run of rough relaxations has up to four, with the time of all and the steps of the longest.", "run_times": ["rough r²SCAN relaxations of a search, in our DFT code, 32 runs (168 to 169 atoms): 56 to 547 s each on 8 vCPUs (AMD EPYC).", "relaxations with a learned potential, and not DFT, 2 runs (169 atoms): 5 to 6 s each on one shared H100.", "r²SCAN relaxation and single point, in our DFT code, 6 runs (168 to 169 atoms): 144 to 267 s each on 8 vCPUs (AMD EPYC, Intel Xeon).", "single points in HSE06, DD-PBE0, HISS, with the search for lower states, in our DFT code, 3 runs (168 to 169 atoms): 42 to 50 s each on one H200.", "HSE06 relaxation and single point, in our DFT code, 3 runs (168 to 169 atoms): 25 to 27 s each on one H200.", "r²SCAN force constants by finite differences, in our DFT code, 3 runs (169 atoms): 271 to 474 s each on 8 vCPUs (AMD EPYC, Intel Xeon).", "the molecule H₂ in each method, in our DFT code (2 atoms): 68 s on one H200.", "rough r²SCAN relaxations of a search, in our DFT code, 25 runs (168 to 169 atoms): 206 to 2,801 s each on 4 vCPUs (AMD EPYC, Intel Xeon).", "single points in HSE06, DD-PBE0, HISS, with the search for lower states, in our DFT code (169 atoms): 47 s on one H100.", "HSE06 relaxation and single point, in our DFT code (169 atoms): 27 s on one H100.", "single points in r²SCAN, HSE06, DD-PBE0, HISS, with the search for lower states, in our DFT code (168 atoms): 118 s on one H200.", "single points in HSE06, with the search for lower states, in our DFT code (168 atoms): 45 s on one H100."]}